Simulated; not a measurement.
{"formula": "C5H11NO5", "space_group": "Cc", "property": "refractive index and optical absorption", "method": {"name": "r²SCAN+rVV10 by independent particles, moved to HSE06's gap, without excitons, local fields, phonons or spin–orbit coupling", "program": "dft", "known_error": "In our tests on three crystals of molecules or rare-gas atoms the refractive index was 6 to 9% too high, partly because their relaxed cells are denser than the measured ones."}, "notes": ["The onsets rest on HSE06's gap, which is too narrow in such crystals, and leave out excitons, which lower a real edge and so take back much of that error, or reverse it. In our two tests, that gap lay 0.3 and 0.4 eV above the measured edge of absorption.", "Coordinates of k are in the reciprocal axes of the conventional cell.", "The remaining notes are on the crystal's structure and ground state.", "In a crystal of molecules, the gap in r²SCAN+rVV10 was typically 35 to 45% narrower than by G₀W₀ in our tests."], "values": {"refractive_index_at_long_wavelengths": 1.57, "electronic_permittivity": 2.47, "refractive_index_at_589_nm": 1.58, "refractive_index_at_589_nm_by_polarisation": {"along b": 1.57, "at 20° from a": 1.58, "at 43° from c": 1.6}, "birefringence_at_long_wavelengths": 0.03, "birefringence_at_589_nm": 0.031, "abbe_number": 68, "onset_of_direct_absorption_at_1_per_μm_eV": 7.01, "onset_above_band_gap_eV": 0.08, "onset_of_direct_absorption_at_10_per_μm_eV": 7.36, "direct_absorption_at_589_nm_per_μm": 0, "efficiency_of_an_ideal_solar_cell_0.5_μm_thick_by_direct_absorption_percent": 0.0}, "structure": {"cell": {"a": 9.204, "b": 10.553, "c": 7.815, "beta": 112.62}, "sites": [["C", "4a", 0, 0.035, 0], ["C", "4a", 0.0672, 0.2638, 0.0188], ["C", "4a", 0.0754, 0.3165, 0.2043], ["C", "4a", 0.1219, 0.3121, 0.7374], ["C", "4a", 0.16, 0.3463, 0.9374], ["H", "4a", 0.051, 0.0594, 0.5163], ["H", "4a", 0.1275, 0.4457, 0.9404], ["H", "4a", 0.1924, 0.1095, 0.9633], ["H", "4a", 0.2022, 0.117, 0.1805], ["H", "4a", 0.193, 0.323, 0.5374], ["H", "4a", 0.2864, 0.338, 1.0165], ["H", "4a", 0.3685, 0.0292, 0.4848], ["H", "4a", 0.3737, 0.056, 0.8237], ["H", "4a", 0.4172, 0.4507, 0.3582], ["H", "4a", 0.4406, 0.4521, 0.5952], ["H", "4a", 0.4442, 0.2392, 0.4236], ["O", "4a", 0.007, 0.2489, 0.647], ["O", "4a", 0.1725, 0.2667, 0.3489], ["O", "4a", 0.2233, 0.3562, 0.6706], ["O", "4a", 0.3006, 0.014, 0.8696], ["O", "4a", 0.4861, 0.0916, 0.6955], ["N", "4a", 0.1272, 0.1307, 0.0434]], "relaxed_in": "r²SCAN+rVV10", "starting_structure": "a measured one from the Crystallography Open Database"}, "ground_state": {"method": "r²SCAN+rVV10", "program": "dft", "energy_above_hull_meV_per_atom": 112, "magnetic_order": "none"}, "notes_on_the_results": {"notes": ["Every transition is moved up by 1.33 eV, which makes the least direct gap 6.96 eV, as in HSE06. The band gap in HSE06 is 6.93 eV, and without phonons nothing is absorbed between the two.", "The transition across r²SCAN+rVV10's least direct gap, at the zone-boundary point k = (0.5, 0.5, −0.5), is forbidden or nearly so: its Kane energy 2|p|²/m is under 0.01 eV. The first transition at that point whose mean Kane energy is 1 eV or more lies 1.27 eV higher.", "Some polarisation reaches 1 per μm at 6.99 eV, and at 7.10 eV all of them do, a spread of 0.11 eV. The first polarisation lies at 3° from c and the last at 35° from a, 75° apart.", "Up to 14 eV, the mean ε₂, smoothed by 0.1 eV, has peaks of 0.43 at 7.4 eV, 3.6 at 8.4 eV and 2.0 at 9.9 eV."]}, "run_times": {"this_property": ["HSE06 single point with band energies (44 atoms, 18 k-points, bands at 6 k-points): 28 s on 16 vCPUs (AMD EPYC).", "r²SCAN+rVV10 single point with independent-particle optics (44 atoms, 45 k-points, 166 bands, k·p interpolation between the k-points): 26 s on 16 vCPUs (AMD EPYC).", "r²SCAN+rVV10 single point with independent-particle optics (44 atoms, 45 k-points, 1 k-point for the optics, 71 empty bands): 23 s on 16 vCPUs (AMD EPYC).", "Together these used 21 vCPU-minutes."]}}